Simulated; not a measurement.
{"formula": "Tl3Br5Cl", "space_group": "C2/m", "property": "Bader charges", "method": {"name": "r²SCAN+rVV10, with Bader's analysis of the density", "program": "our DFT code", "known_error": "In our tests on over 100 crystals, our DFT code's and VASP's mean charges of an element differed by 0.01 e in the median, and by about 0.3 e at most, in perchlorates, where our DFT code's match a calculation with all the electrons."}, "notes": ["Sites are numbered by element in the order of the structure's list, and are given only where an element's atoms differ by 0.05 e or more.", "A Bader charge is not an oxidation state: in a salt it's usually smaller, and in an alloy it also counts how the atoms share the space.", "Our own script averages the atoms' charges, and gives any maximum of the density on a bond between two like atoms of a non-metal or metalloid to those atoms.", "The values leave out spin–orbit coupling."], "caution": "The crystal's structure or ground state is in some doubt; see the notes after the results.", "structure": {"cell": {"a": 10.075, "b": 10.48, "c": 12.352, "beta": 114.29}, "sites": [["Tl", "2a", 0, 0, 0], ["Tl", "2d", 0, 0.5, 0.5], ["Tl", "4i", -0.008, 0, 0.3276], ["Tl", "4i", 0.5001, 0, 0.8401], ["Br", "4g", 0, 0.2489, 0], ["Br", "4i", 0.217, 0, 0.5726], ["Br", "4i", 0.2159, 0, 0.2365], ["Br", "8j", 0.0013, 0.2468, 0.6697], ["Cl", "4i", 0.2061, 0, 0.9048]], "relaxed_in": "r²SCAN+rVV10", "starting_structure": "a calculated one from the Alexandria database"}, "values": {"mean_charges_e": {"Tl": 0.96, "Br": -0.46, "Cl": -0.6}, "charges_of_unlike_sites_e": {"Tl1": 1.2, "Tl2": 0.74, "Tl3": 1.17, "Tl4": 0.75, "Br1": -0.43, "Br2": -0.52, "Br3": -0.51, "Br4": -0.42}, "mean_basin_volumes_Å3": {"Tl": 25.1, "Br": 37.1, "Cl": 31.0}}, "ground_state": {"method": "r²SCAN+rVV10", "program": "our DFT code", "energy_above_hull_meV_per_atom": 59, "magnetic_order": "none"}, "notes_on_the_results": {"notes": ["The remaining notes are on the crystal's structure and ground state.", "The crystal's relaxation moved far from the starting structure.", "At its size, the gap in r²SCAN+rVV10 is typically 20 to 40% too narrow, by our tests, and can be under half the real one."]}, "run_times": {"this_property": ["Our DFT code, r²SCAN+rVV10 single point with Bader charges (18 atoms, 75 k-points): 19 s on 16 vCPUs (Intel Xeon)."]}}